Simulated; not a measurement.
{"formula": "BaAg2BiS4", "space_group": "I-42m", "property": "relaxed structure and formation energy", "method": {"name": "r²SCAN+rVV10", "program": "dft"}, "notes": ["A learned potential took the relaxation's first steps, and DFT finished it. No distortion of lower symmetry was looked for, except any that an order of spins or orbitals brings, so the crystal may be unstable against one.", "The values with spin–orbit coupling rest on a further run, with no atom moved. All the others leave it out. In our tests on four compounds of Pb, formation energies lay 0.12 eV per atom below measured enthalpies on average without the coupling, and 0.03 below with it.", "The hull is built from a list of measured and predicted phases of these elements, in the same method. Most of those were relaxed by a learned potential and then loosely by DFT, which in a few left the potential's cell as it was.", "In our tests the cohesive energies of 22 transition metals missed by 0.4 eV per atom on average, and a compound carries its elements' errors in proportion.", "Without spin–orbit coupling, which lowers free atoms of Tl, Pb, Bi and Po, the cohesive energy is too high.", "The states at the Fermi level are averaged over about 0.1 eV.", "Our list of phases has no other structure of this formula, so none was compared."], "values": {"formation_energy_eV_per_atom": -0.755, "energy_above_hull_meV_per_atom": 90, "cohesive_energy_eV_per_atom": 3.68, "band_gap_eV": 0.0, "states_at_fermi_level_per_eV_per_atom": 0.24, "unenhanced_sommerfeld_coefficient_mJ_per_K2_per_mol_of_atoms": 0.57, "density_g_per_cm3": 5.76, "volume_Å3_per_atom": 24.85, "magnetic_order": "none", "formation_energy_with_spin_orbit_eV_per_atom": -0.72, "band_gap_with_spin_orbit_eV": 0.0, "states_at_fermi_level_with_spin_orbit_per_eV_per_atom": 0.24, "dimensions_of_bonding": 3, "is_polar": false, "nearest_neighbours_Å": {"Ag–S": 2.54, "Bi–S": 2.73, "Ba–S": 3.19}, "neighbours": {"Ag": "4 S at 2.54 Å [AgS₄, with angles of 91 and 164°]", "Ba": "8 S (4 at 3.19 and 4 at 3.27 Å)", "Bi": "4 S at 2.73 Å [BiS₄ tetrahedron, angles 105 to 112°]", "S": "2 Ag at 2.54 Å, 1 Bi at 2.73 Å and 2 Ba at 3.19 and 3.27 Å"}, "lowest_mixture_of_other_formulas": [{"formula": "BaAg8S5", "space_group": "P2_1/m", "share_of_atoms": 0.438, "formation_energy_eV_per_atom": -0.47, "structure_is_from": "the Materials Project"}, {"formula": "BaBi2S4", "space_group": "P-6", "share_of_atoms": 0.438, "formation_energy_eV_per_atom": -1.084, "structure_is_from": "the Materials Project"}, {"formula": "BaS3", "space_group": "P-42_1m", "share_of_atoms": 0.125, "formation_energy_eV_per_atom": -1.321, "structure_is_from": "the Materials Project"}], "energy_above_that_mixture_meV_per_atom": 90}, "structure": {"cell": {"a": 7.046, "c": 8.01}, "sites": [["Ag", "4d", 0, 0.5, 0.25], ["Ba", "2a", 0, 0, 0], ["Bi", "2b", 0, 0, 0.5], ["S", "8i", 0.2174, 0.2174, 0.2928]], "relaxed_in": "r²SCAN+rVV10", "before_relaxation": {"source": "a calculated one from the Alexandria database", "space_group": "I-42m", "cell": {"a": 7.115, "c": 8.218}, "sites": [["Ag", "4d", 0, 0.5, 0.25], ["Ba", "2a", 0, 0, 0], ["Bi", "2b", 0, 0, 0.5], ["S", "8i", 0.2146, 0.2146, 0.2928]]}}, "notes_on_the_results": {"notes": ["Through its 4 S, Ag shares edges with 4 Ba, and corners with 4 Ag (Ag–S–Ag 159°) and 4 Bi. Through its 8 S, Ba shares edges with 8 Ag and 2 Bi, and corners with 8 Ba and 4 Bi. Through its 4 S, Bi shares edges with 2 Ba, and corners with 8 Ag and 4 Ba.", "The formation energy is relative to fcc Ag, bcc Ba, rhombohedral Bi and orthorhombic S₈.", "No lower state came from starting with parallel spins."], "on_the_method": {"known_error": "On compounds with a large volume per atom in our tests, it missed measured formation enthalpies by 0.06 eV per atom and volumes by 1.7% on average. Its competing phases and elements may have used any of our builds. Put on one zero, their energies agreed within 0.13 meV per atom in nine of ten, but about one magnetic run in fifty ended in another state."}}, "run_times": {"relaxation_and_ground_state": ["The learned potential PET-MAD, first guess at the structure, which DFT may not use (8 atoms): 9 s on 4 vCPUs (Intel Xeon).", "r²SCAN+rVV10 single point, 5 runs (8 atoms): from 11 s (192 k-points, light settings) to 21 s (192 k-points, spin-polarised, light settings) on 4 vCPUs (AMD EPYC), summing to 81 s.", "r²SCAN+rVV10 relaxation (8 atoms, 192 k-points, 6 steps): 10 s on 16 vCPUs (AMD EPYC).", "r²SCAN+rVV10 single point with band energies (8 atoms, 6×6×6 k-mesh, bands at 105 k-points): 11 s on 16 vCPUs (AMD EPYC).", "r²SCAN+rVV10 single point with density of states (8 atoms, 5×5×5 k-mesh, 10×10×10 k-mesh for the density of states): 12 s on 16 vCPUs (AMD EPYC).", "r²SCAN+rVV10+SOC single point with density of states (8 atoms, 5×5×5 k-mesh, 10×10×10 k-mesh for the density of states): 33 s on 16 vCPUs (AMD EPYC).", "Together these used 24 vCPU-minutes."]}}